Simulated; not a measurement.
{"formula": "Cu3POSe3", "space_group": "Cm", "property": "refractive index and optical absorption", "method": {"name": "r²SCAN by independent particles, moved to HSE06's gap, without excitons, local fields, phonons or spin–orbit coupling", "program": "dft", "known_error": "In our tests on 54 crystals with direct gaps over 1.2 eV, it missed the refractive index measured below the gap by 3% on average, while Abbe numbers were about a quarter too high, and absorption near the edge was often only half the measured."}, "notes": ["The onsets share the error of HSE06's gap. In our tests on 80 compounds of Cu or Ag, HSE06 missed the measured gap by 0.35 eV on average, and was usually too narrow.", "Coordinates of k are in the reciprocal axes of the conventional cell.", "The remaining notes are on the crystal's structure and ground state.", "r²SCAN binds monovalent Cu in oxides too weakly against divalent Cu and the metal, by about 0.1 eV for each Cu atom in our test against measurement. So it makes Cu₂O unstable against CuO and Cu, though the real one is stable.", "r²SCAN puts Cu's and Ag's filled d levels too high, so such a compound's gap is typically 0.6 to 1.1 eV too narrow, and can close."], "caution": "Some of these results are doubtful; see the notes after them.", "structure": {"cell": {"a": 8.215, "b": 7.454, "c": 6.353, "beta": 129.07}, "sites": [["Cu", "2a", 0, 0, 0], ["Cu", "4b", 0.1694, 0.282, 0.5932], ["P", "2a", 0.6441, 0, 0.1264], ["O", "2a", 0.5835, 0, 0.31], ["Se", "2a", 0.9981, 0, 0.364], ["Se", "4b", 0.0346, 0.264, 0.8372]], "relaxed_in": "r²SCAN", "starting_structure": "a calculated one from the Open Quantum Materials Database"}, "values": {"refractive_index_at_long_wavelengths": 2.83, "electronic_permittivity": 7.99, "refractive_index_at_589_nm": 3.22, "refractive_index_at_589_nm_by_polarisation": {"at 22° from a": 3.09, "at 61° from c": 3.25, "along b": 3.33}, "birefringence_at_long_wavelengths": 0.298, "birefringence_at_589_nm": 0.247, "abbe_number": null, "onset_of_direct_absorption_at_1_per_μm_eV": 1.69, "onset_above_band_gap_eV": 0.42, "onset_of_direct_absorption_at_10_per_μm_eV": 2.5, "direct_absorption_at_589_nm_per_μm": 5.2, "efficiency_of_an_ideal_solar_cell_0.5_μm_thick_by_direct_absorption_percent": 21.0}, "ground_state": {"method": "r²SCAN", "program": "dft", "energy_above_hull_meV_per_atom": 122, "magnetic_order": "none"}, "notes_on_the_results": {"notes": ["Every transition is moved up by 0.78 eV, which makes the least direct gap 1.52 eV, as in HSE06. The band gap in HSE06 is 1.27 eV, and without phonons nothing is absorbed between the two.", "The transition across r²SCAN's least direct gap, at the zone-boundary point k = (1, 0, −0.5), is weak: its Kane energy 2|p|²/m is 0.12 eV, as a mean over polarisations. The first transition at that point whose mean Kane energy is 1 eV or more lies 1.70 eV higher.", "Some polarisation reaches 1 per μm at 1.64 eV, and at 2.17 eV all of them do, a spread of 0.53 eV. The first polarisation lies along b and the last at 25° from a, 90° apart.", "Up to 9 eV, the mean ε₂, smoothed, has peaks of 9.4 at 3.2 eV, 8.3 at 4.6 eV and 6.9 at 7.6 eV.", "Light of 589 nm lies above the direct gap, so the index there is the real part of a complex one, which we haven't tested and which can change fast with the wavelength. The mean index rises by 0.2280 from 656 to 486 nm, for an Abbe number of 9.7, which doesn't count, since the crystal absorbs at or near those wavelengths.", "Sunlight (AM1.5G) offers 36.6 mA/cm² above the band gap of 1.27 eV, of which a film 500 nm thick on a mirror, with no reflection at its front, absorbs 23.6 by direct transitions. With only the radiative loss of a perfect absorber with that gap, a film's efficiency would be 21.0%. That is as uncertain as the absorption near the edge.", "The shift exceeds the gap that it corrects, so the strength of the absorption near the edge is uncertain. Local fields, which are strong in a molecule or a molecular ion, would lower the index most along its bonds, and can halve the birefringence."]}, "run_times": {"this_property": ["HSE06 single point with band energies (8 atoms, 5×5×5 k-mesh, bands at 2 k-points): 39 s on 16 vCPUs (AMD EPYC).", "r²SCAN single point with independent-particle optics, 2 runs (8 atoms, 245 k-points): 50 s (1 k-point for the optics, 12 empty bands) and 8.0 min (31 empty bands) on 4 vCPUs.", "Together these used 46 vCPU-minutes."]}}